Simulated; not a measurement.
{"formula": "Y2Si2O7", "space_group": "P2_1/c", "property": "Bader charges", "method": {"name": "r²SCAN, with Bader's analysis of the density", "program": "our DFT code", "known_error": "In our tests on over 100 crystals, our DFT code's and VASP's mean charges of an element differed by 0.01 e in the median, and by about 0.3 e at most, in perchlorates, where our DFT code's match a calculation with all the electrons."}, "notes": ["Sites are numbered by element in the order of the structure's list, and are given only where an element's atoms differ by 0.05 e or more.", "A Bader charge is not an oxidation state: in a salt it's usually smaller, and in an alloy it also counts how the atoms share the space.", "Our own script averages the atoms' charges, and gives any maximum of the density on a bond between two like atoms of a non-metal or metalloid to those atoms.", "The remaining notes are on the crystal's structure and ground state.", "The gap in r²SCAN is typically 20 to 30% too narrow, by our tests."], "values": {"mean_charges_e": {"Y": 2.31, "Si": 3.33, "O": -1.61}, "charges_of_unlike_sites_e": {"O1": -1.72, "O2": -1.59, "O3": -1.6, "O4": -1.59}, "mean_basin_volumes_Å3": {"Y": 12.9, "Si": 2.8, "O": 15.8}}, "structure": {"cell": {"a": 4.701, "b": 10.852, "c": 5.594, "beta": 96.08}, "sites": [["Y", "4e", 0.388, 0.1507, 0.5927], ["Si", "4e", 0.1404, 0.6118, 0.3566], ["O", "2a", 0, 0, 0], ["O", "4e", 0.1179, 0.2018, 0.2512], ["O", "4e", 0.2944, 0.5514, 0.1348], ["O", "4e", 0.3772, 0.6823, 0.5399]], "relaxed_in": "r²SCAN", "starting_structure": "a calculated one from the Materials Project"}, "ground_state": {"method": "r²SCAN", "program": "our DFT code", "energy_above_hull_meV_per_atom": 0, "magnetic_order": "none"}, "run_times": {"this_property": ["Our DFT code, r²SCAN single point with Bader charges (22 atoms, 144 k-points): 14 s on 16 vCPUs (Intel Xeon)."]}}